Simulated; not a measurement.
{"material": "amorphous SiO₂/largely crystalline HfO₂ with an oxide layer of 75% Zr and 25% Ce", "family": "dipole layers between amorphous silica and largely crystalline hafnia", "design": {"dopant": "Ce", "codopant": "Zr", "share": 75}, "added_cations_1e14_per_cm2": {"Ce": 1.81, "Zr": 5.44}, "method": "Learned potentials made this structure. NEP89 quenched the two films, and PET-MAD relaxed them, and then, with every mass set to 25 u, melted the middle of the stack at 5000 K, held it at 3200 K for 4.5 ps, cooled it to 1400 K in 9 ps and then to 100 K, and relaxed it. r²SCAN at 500 eV (PAW, Γ point, dipole correction) then relaxed it for up to 12 steps, towards 0.12 eV/Å. Atoms tagged 0 stayed where the potentials put them, and those tagged 2 moved as one body. The undoped stacks' and crystalline oxides' values were calculated beforehand in the DFT code, with the same PAW files. A threshold shift is the vacuum step of a blank, which is the same stack with a layer of HfO₂, less this stack's.", "check_against_measurements": "This method missed its check: for six elements, differences between mean shifts were 0.32 V off, where 0.25 was allowed and predicting no change gives 0.44. That supports a large change's direction, and not its size. The other quantities are unchecked. No measured shift was compared for Ce. No measured shift was compared for Zr.", "limits": "There is no silicon channel, gate metal or fixed charge, and the layer was put at the interface by hand. The potentials have no explicit long-range electrostatics. PET-MAD's energies favour large dipoles more than r²SCAN's do, so it probably exaggerates differences between layers. The slab's free faces can set its gap. The melt's height is fixed by an assumed volume for each oxide, which the added thickness mostly repeats.", "note": "This is one small glass. Its step scatters from glass to glass by 0.6 to 1.2 V, depending on the layer, so only the mean of many is a prediction. A state's shares are as the DFT code divides it among the atoms, and another division would give other shares.", "zero_of_the_shifts": "The blank only adds HfO₂ to HfO₂, which should shift nothing, yet its vacuum step lies 0.26 ± 0.05 V from that of the stack with no layer, for an unknown cause. So the zero of these shifts is unsure by about that much, and those from the blank were mostly more negative than the measured ones.", "threshold_shift_of_all_cells_V": {"mean": -0.289, "standard_error": 0.06, "cells": 124, "mean_from_the_stack_with_no_layer": -0.02}, "r2SCAN": {"vacuum_step_hafnia_less_silica_eV": -1.457, "slab_gap_eV": 1.267, "highest_filled_state_shares": {"Si": 0.0, "O": 0.95, "Hf": 0.04, "Zr": 0.0, "Ce": 0.0}, "lowest_empty_state_shares": {"Si": 0.0, "O": 0.04, "Hf": 0.0, "Zr": 0.0, "Ce": 0.95}, "threshold_shift_V": -0.023, "largest_force_left_eV_per_angstrom": 0.083, "dopants": {"Ce": {"effective_coordination_number": 4.96, "oxygen_bond_angstrom": 2.265, "share_of_its_oxygens_on_Si": 0.08, "share_of_its_oxygens_on_Hf": 0.58}, "Zr": {"effective_coordination_number": 5.3, "oxygen_bond_angstrom": 2.063, "share_of_its_oxygens_on_Si": 0.2, "share_of_its_oxygens_on_Hf": 0.56}}, "Si_O_Si_bridges": 45, "oxygens_on_one_Si": 6, "O_O_bonds": 0}, "structure_from_the_learned_potentials": {"cell_angstrom": [10.5, 10.5, 29.0], "elements": "Si O Si O O O O O O Si O O Si O O O Si O O O Si O O O Si O O O O O Si O Si Si Si Si Si Si O O O O O Si Si O O O Si O O Si O Si Si O O Si O Si O O O O Si O O O O O Si O O Hf O O O O O O O O Hf Hf O Hf O O Hf O O O O O O O O O Hf Hf Hf Hf Hf Hf Hf O Hf O O O O O Hf Hf Hf Hf O O O Hf O O O Hf O O O Hf O O O O O Hf Hf O O O O Hf O Hf O O O O Zr O O O O Ce Zr O Zr O Zr O O Ce O O O O O O Zr Zr", "tags": "001010011000010001111111000001010000111000110110110101100110010001101110211221221112112121212112221212111221111211212211222211222212122112121221111111111111111111111111", "positions_angstrom": [[4.132, 8.754, 5.902], [2.688, 8.373, 5.2], [9.321, 9.862, 12.164], [7.721, 10.191, 6.263], [8.817, 8.332, 12.324], [3.812, 10.216, 6.51], [1.936, 1.716, 6.02], [3.938, 2.805, 10.199], [5.507, 9.569, 10.695], [5.612, 3.394, 6.614], [0.353, 2.418, 8.11], [10.269, 0.332, 6.616], [8.254, 7.881, 8.437], [9.444, 3.049, 10.258], [8.756, 3.938, 7.872], [3.432, 5.638, 8.32], [9.342, 2.672, 8.703], [1.412, 2.344, 10.425], [5.998, 0.497, 12.758], [5.898, 4.479, 10.607], [4.305, 8.435, 10.929], [4.984, 7.019, 11.366], [4.446, 0.094, 15.178], [1.59, 6.344, 10.117], [0.407, 1.832, 6.572], [3.043, 1.366, 8.29], [9.001, 9.326, 8.42], [4.945, 4.82, 6.19], [0.233, 7.231, 5.521], [0.429, 9.877, 11.738], [9.237, 6.753, 5.96], [3.504, 8.042, 9.569], [8.638, 3.799, 6.245], [2.546, 6.866, 8.945], [3.883, 5.871, 6.765], [1.753, 7.31, 6.047], [0.761, 6.008, 11.471], [9.249, 1.825, 13.764], [2.77, 0.318, 10.616], [9.83, 2.774, 5.744], [2.514, 5.866, 5.87], [5.71, 3.415, 8.218], [0.846, 4.427, 11.766], [2.09, 10.17, 11.949], [7.04, 8.724, 6.044], [3.256, 6.69, 14.96], [1.836, 8.451, 16.243], [8.46, 1.379, 8.226], [5.494, 3.098, 9.831], [10.245, 2.254, 12.576], [4.424, 7.41, 6.79], [8.4, 7.067, 11.393], [5.634, 8.903, 5.24], [5.783, 5.653, 11.757], [0.242, 3.035, 11.257], [9.16, 6.843, 7.583], [8.917, 5.226, 5.532], [2.783, 1.732, 9.844], [7.85, 7.492, 9.928], [3.354, 1.25, 6.721], [6.888, 8.104, 7.565], [9.721, 6.234, 11.088], [7.098, 3.296, 5.948], [4.581, 2.198, 6.21], [8.854, 0.055, 7.376], [2.221, 0.618, 13.245], [6.266, 1.718, 10.336], [1.863, 7.658, 7.667], [7.297, 6.16, 12.123], [8.128, 0.046, 11.237], [6.464, 0.33, 11.229], [8.114, 7.74, 5.297], [9.173, 1.41, 23.746], [6.819, 1.319, 18.358], [8.116, 4.846, 20.126], [6.364, 1.408, 23.796], [9.174, 4.912, 23.743], [7.586, 6.529, 18.188], [1.434, 3.159, 21.984], [3.929, 8.408, 23.747], [5.278, 5.076, 19.316], [0.154, 8.467, 20.012], [1.387, 8.508, 18.391], [10.468, 10.157, 23.372], [0.341, 3.074, 17.972], [4.308, 3.179, 19.632], [3.924, 1.415, 23.742], [7.585, 8.402, 16.361], [7.801, 1.41, 22.273], [7.313, 0.879, 16.198], [3.965, 6.658, 21.787], [2.856, 10.039, 18.168], [9.18, 8.411, 23.746], [2.868, 1.354, 20.074], [2.909, 4.934, 20.174], [3.921, 4.912, 23.747], [6.363, 4.908, 23.797], [3.959, 3.166, 21.787], [6.586, 4.684, 17.708], [5.218, 6.659, 23.373], [9.648, 3.77, 16.427], [2.553, 4.91, 22.271], [9.397, 3.195, 19.694], [9.268, 6.56, 19.618], [4.047, 6.755, 19.587], [6.684, 3.159, 21.983], [10.471, 6.659, 23.368], [9.941, 8.066, 15.124], [0.089, 5.456, 15.5], [8.065, 1.485, 20.076], [0.208, 4.852, 20.159], [9.21, 3.158, 21.789], [1.49, 4.782, 18.671], [1.651, 1.39, 18.352], [7.801, 4.91, 22.272], [4.232, 10.143, 19.705], [9.213, 10.158, 21.789], [1.114, 4.91, 23.794], [9.94, 7.797, 17.788], [9.563, 10.179, 19.751], [1.114, 1.408, 23.8], [6.37, 8.411, 23.798], [6.687, 10.158, 21.98], [5.213, 3.16, 23.37], [5.316, 5.115, 16.339], [5.559, 10.147, 18.038], [6.689, 6.66, 21.986], [5.221, 10.158, 23.371], [1.437, 10.16, 21.984], [3.964, 10.156, 21.79], [8.078, 8.31, 20.101], [9.214, 6.661, 21.786], [2.808, 3.222, 18.297], [2.556, 8.41, 22.273], [2.55, 1.41, 22.273], [5.368, 8.373, 20.016], [5.609, 2.905, 17.981], [1.44, 6.661, 21.978], [9.878, 2.146, 15.235], [10.464, 3.158, 23.373], [8.14, 10.118, 18.296], [7.806, 8.41, 22.274], [1.12, 8.408, 23.796], [2.801, 8.419, 20.095], [7.76, 2.378, 13.734], [2.487, 3.723, 14.7], [2.911, 1.752, 14.773], [5.39, 1.37, 19.903], [4.82, 2.701, 14.783], [2.265, 6.601, 18.293], [8.213, 3.05, 17.93], [9.121, 9.924, 16.182], [6.187, 1.332, 14.546], [4.826, 7.56, 17.734], [4.158, 4.817, 14.767], [0.248, 10.3, 17.962], [1.248, 6.953, 14.783], [3.136, 8.881, 12.042], [9.215, 0.135, 13.656], [3.965, 8.816, 16.197], [1.177, 6.808, 12.803], [1.988, 1.328, 16.377], [9.924, 5.366, 17.909], [5.092, 5.037, 13.057], [8.013, 4.884, 16.086], [0.124, 1.448, 19.876], [6.745, 8.438, 18.454], [8.947, 6.737, 16.384]]}, "structure_after_r2SCAN": {"cell_angstrom": [10.5, 10.5, 29.0], "elements": "Si O Si O O O O O O Si O O Si O O O Si O O O Si O O O Si O O O O O Si O Si Si Si Si Si Si O O O O O Si Si O O O Si O O Si O Si Si O O Si O Si O O O O Si O O O O O Si O O Hf O O O O O O O O Hf Hf O Hf O O Hf O O O O O O O O O Hf Hf Hf Hf Hf Hf Hf O Hf O O O O O Hf Hf Hf Hf O O O Hf O O O Hf O O O Hf O O O O O Hf Hf O O O O Hf O Hf O O O O Zr O O O O Ce Zr O Zr O Zr O O Ce O O O O O O Zr Zr", "tags": "001010011000010001111111000001010000111000110110110101100110010001101110211221221112112121212112221212111221111211212211222211222212122112121221111111111111111111111111", "positions_angstrom": [[4.132, 8.754, 5.902], [2.688, 8.373, 5.2], [9.401, 9.717, 12.026], [7.721, 10.191, 6.263], [8.875, 8.21, 12.247], [3.812, 10.216, 6.51], [1.936, 1.716, 6.02], [4.012, 2.706, 10.243], [5.593, 9.469, 10.589], [5.612, 3.394, 6.614], [0.353, 2.418, 8.11], [10.269, 0.332, 6.616], [8.254, 7.881, 8.437], [9.475, 3.027, 10.262], [8.756, 3.938, 7.872], [3.432, 5.638, 8.32], [9.342, 2.672, 8.703], [1.458, 2.269, 10.406], [6.133, 0.339, 12.652], [5.985, 4.385, 10.574], [4.392, 8.35, 10.864], [5.048, 6.922, 11.294], [4.578, -0.162, 15.058], [1.59, 6.312, 10.092], [0.407, 1.832, 6.572], [3.043, 1.366, 8.29], [9.001, 9.326, 8.42], [4.945, 4.82, 6.19], [0.233, 7.231, 5.521], [0.5, 9.723, 11.593], [9.237, 6.753, 5.96], [3.538, 8.016, 9.534], [8.638, 3.799, 6.245], [2.546, 6.866, 8.945], [3.883, 5.871, 6.765], [1.753, 7.31, 6.047], [0.783, 5.912, 11.427], [9.37, 1.608, 13.704], [2.837, 0.234, 10.578], [9.83, 2.774, 5.744], [2.514, 5.866, 5.87], [5.71, 3.415, 8.218], [0.912, 4.34, 11.756], [2.148, 10.024, 11.864], [7.04, 8.724, 6.044], [3.384, 6.418, 14.875], [1.959, 8.144, 16.121], [8.46, 1.379, 8.226], [5.548, 3.018, 9.808], [10.316, 2.126, 12.522], [4.424, 7.41, 6.79], [8.433, 6.942, 11.342], [5.634, 8.903, 5.24], [5.83, 5.554, 11.707], [0.288, 2.958, 11.231], [9.16, 6.843, 7.583], [8.917, 5.226, 5.532], [2.836, 1.669, 9.85], [7.867, 7.42, 9.908], [3.354, 1.25, 6.721], [6.888, 8.104, 7.565], [9.736, 6.081, 11.048], [7.098, 3.296, 5.948], [4.581, 2.198, 6.21], [8.854, 0.055, 7.376], [2.225, 0.437, 13.186], [6.343, 1.627, 10.26], [1.863, 7.658, 7.667], [7.334, 6.06, 12.102], [8.224, -0.072, 11.106], [6.564, 0.219, 11.107], [8.114, 7.74, 5.297], [9.344, 1.004, 23.588], [6.976, 0.944, 18.219], [8.274, 4.446, 19.956], [6.535, 1.001, 23.638], [9.345, 4.506, 23.586], [7.739, 6.164, 18.057], [1.605, 2.753, 21.827], [4.101, 8.002, 23.589], [5.445, 4.695, 19.194], [0.325, 8.05, 19.869], [1.55, 8.109, 18.254], [10.64, 9.751, 23.215], [0.5, 2.703, 17.838], [4.468, 2.793, 19.486], [4.096, 1.009, 23.584], [7.716, 8.045, 16.221], [7.973, 1.003, 22.115], [7.472, 0.513, 16.058], [4.136, 6.252, 21.629], [3.02, 9.642, 18.021], [9.351, 8.004, 23.589], [3.032, 0.949, 19.921], [3.076, 4.541, 20.012], [4.093, 4.506, 23.59], [6.534, 4.502, 23.64], [4.13, 2.76, 21.629], [6.764, 4.306, 17.606], [5.39, 6.253, 23.215], [9.808, 3.454, 16.314], [2.724, 4.504, 22.113], [9.563, 2.786, 19.552], [9.426, 6.168, 19.476], [4.211, 6.367, 19.429], [6.856, 2.753, 21.826], [10.642, 6.253, 23.211], [10.051, 7.779, 15.008], [0.19, 5.16, 15.345], [8.222, 1.086, 19.921], [0.369, 4.449, 20.01], [9.382, 2.752, 21.632], [1.656, 4.39, 18.534], [1.794, 1.004, 18.229], [7.972, 4.503, 22.115], [4.396, 9.751, 19.558], [9.384, 9.751, 21.631], [1.286, 4.504, 23.636], [10.072, 7.453, 17.637], [9.712, 9.757, 19.599], [1.285, 1.002, 23.642], [6.542, 8.004, 23.641], [6.859, 9.752, 21.823], [5.385, 2.753, 23.213], [5.461, 4.803, 16.281], [5.714, 9.774, 17.88], [6.86, 6.254, 21.828], [5.392, 9.751, 23.213], [1.609, 9.753, 21.827], [4.135, 9.75, 21.632], [8.25, 7.943, 19.94], [9.385, 6.254, 21.629], [2.973, 2.821, 18.155], [2.728, 8.004, 22.115], [2.721, 1.004, 22.116], [5.543, 7.978, 19.863], [5.77, 2.53, 17.836], [1.611, 6.255, 21.821], [10.062, 1.828, 15.155], [10.636, 2.752, 23.215], [8.297, 9.742, 18.135], [7.977, 8.003, 22.116], [1.292, 8.002, 23.638], [2.971, 8.021, 19.932], [7.891, 2.197, 13.744], [2.597, 3.472, 14.741], [3.022, 1.502, 14.692], [5.549, 0.981, 19.75], [4.938, 2.454, 14.648], [2.411, 6.208, 18.122], [8.379, 2.676, 17.784], [9.279, 9.571, 16.042], [6.319, 1.094, 14.452], [4.954, 7.23, 17.581], [4.294, 4.546, 14.722], [0.406, 9.907, 17.829], [1.376, 6.668, 14.7], [3.239, 8.78, 11.994], [9.312, -0.059, 13.533], [4.105, 8.546, 16.072], [1.231, 6.732, 12.732], [2.123, 0.93, 16.257], [10.092, 5.021, 17.77], [5.126, 4.913, 12.984], [8.151, 4.536, 15.976], [0.279, 1.043, 19.735], [6.903, 8.07, 18.303], [9.065, 6.392, 16.257]]}, "run_times": ["melt and quench of 2 cells with the learned potential PET-MAD, 64 runs (168 atoms): 2,177 to 7,781 s each on 4 vCPUs (AMD EPYC, Intel Xeon).", "r²SCAN relaxation, 128 runs (168 atoms): 385 to 3,536 s each on 16 vCPUs (AMD EPYC, Intel Xeon).", "HSE06 single point, 4 runs (168 atoms): 550 to 2,776 s each on 16 vCPUs (AMD EPYC, Intel Xeon)."]}